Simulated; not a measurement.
{"material": "amorphous Ca₀.₇Al₀.₃O₁.₁₅ on 4H-SiC", "family": "amorphous insulators on GaN and silicon carbide", "design": {"channel": "4H-SiC", "host": "Ca", "guest": "Al", "share": 0.3, "nitrogen": 0}, "what": "one cell of amorphous Ca₀.₇Al₀.₃O₁.₁₅", "formula": "Al16Ca38O62", "method": "Quenched from the melt with the learned potential PET-MAD, which also gave the vibrations, and relaxed with its cell in r²SCAN (our DFT code). The gap with vibrations is from one snapshot, so its difference from the gap at rest is noisy. A gap is at Γ. It passes over one filled level for every 20 anions, and up to as many empty ones that are spread over fewer than ten atoms. Our DFT code is version 0.2.0, and VASP is version 6.6.1, in our patched build r10. PET-MAD gives forces in two ways, as the gradient of its energy and by a quicker direct prediction, which needn't agree with it. This cell was quenched with the gradient, and the glasses in the method's own check against measurements with the direct forces. The optical permittivity is from r²SCAN in VASP.", "check_against_measurements": {"summary": "Barriers for holes were compared with 18 photoemission values from three groups, mostly of simple oxides on GaN. A change of insulator within one group's values was 0.63 eV off, against 1.03 eV for predicting no change, but among the metal oxides alone it was hardly better than predicting no change. Barriers for electrons failed the same check (1.6 eV off, no better than no change), and oxynitrides, the interface's own dipole and the other properties are unchecked.", "properties": {"barrier for holes": {"bar": "missed, with an error in a change of 0.63 eV, where 0.5 was allowed and predicting no change gives 1.03", "least_change_taken_as_resolved": "0.65 eV"}}, "failed": {"barrier for electrons": "an error in a change of 1.63 eV, against a bar of 0.50 and 1.60 for predicting no change"}}, "known_limit": "Against 12 measured cases on GaN and SiC, ten of this method's conduction edges were within about 0.8 eV, as often high as low. MgO's was about 3 eV too low, and that of an oxide of Al and Ti 1.5 eV too high. So a change in the barrier for electrons between insulators was no better than predicting none.", "caveats": ["By our own rule, a cell is partly crystallised if its cations' strongest Bragg peak is over half a perfect crystal's. Glassy ones have 0.15 to 0.4 of it, and some lie between.", "The hybrid's gaps of these glasses can miss those of real films by about 2 eV either way. Silica's is 9.9 eV against a measured 8.9 (Afanas'ev and Stesmans, 2000), and MgO's barriers on GaN are 2.3 eV for holes and 0.1 for electrons, against a measured 1.2 and 2.8 (Supardan and colleagues, 2019)."], "quench_ps": 13.8, "partly_crystallised": false, "density_g_cm3": 2.934, "optical_permittivity_zz": 3.056, "gap_ev": {"r2scan": 3.819, "hse06": 4.809, "dielectric_dependent_pbe0": 6.238, "dielectric_dependent_pbe0_with_vibrations": 5.997}, "cations": {"Al": {"anions_around": 4.0, "median_bond_angstrom": 1.77}, "Ca": {"anions_around": 5.684, "median_bond_angstrom": 2.373}}, "largest_force_left_ev_angstrom": 0.052, "structure_from_learned_potential": {"lattice_angstrom": [[11.903, 0.0, 0.0], [0.0, 11.903, 0.0], [0.0, 0.0, 11.903]], "sites_fractional": [["O", 0.4868, 0.6931, 0.1832], ["O", 0.9554, 0.6958, 0.99], ["Ca", 0.2951, 0.3716, 0.8881], ["Ca", 0.1319, 0.0801, 0.475], ["Al", 0.249, 0.6164, 0.7476], ["O", 0.2878, 0.3184, 0.2189], ["O", 0.1134, 0.0453, 0.2778], ["Al", 0.892, 0.3625, 0.2154], ["Ca", 0.4335, 0.1224, 0.91], ["Al", 0.6445, 0.6742, 0.4383], ["O", 0.3216, 0.9737, 0.8275], ["Al", 0.8462, 0.788, 0.0304], ["Ca", 0.322, 0.0411, 0.6471], ["O", 0.7631, 0.0226, 0.7694], ["Al", 0.6609, 0.7068, 0.8717], ["O", 0.0618, 0.6869, 0.443], ["Al", 0.572, 0.4962, 0.8454], ["Ca", 0.0176, 0.4947, 0.6988], ["Ca", 0.0714, 0.8154, 0.5894], ["Ca", 0.1517, 0.0898, 0.8535], ["O", 0.468, 0.4016, 0.8082], ["O", 0.1174, 0.6677, 0.6949], ["O", 0.6793, 0.7014, 0.5823], ["O", 0.841, 0.4341, 0.3329], ["Ca", 0.5427, 0.0012, 0.4168], ["Ca", 0.1981, 0.1647, 0.1288], ["O", 0.4452, 0.2617, 0.0378], ["O", 0.8448, 0.922, 0.9716], ["O", 0.5841, 0.1882, 0.7766], ["O", 0.9882, 0.1156, 0.105], ["O", 0.6071, 0.8316, 0.8211], ["Al", 0.7407, 0.5959, 0.6665], ["O", 0.9477, 0.4517, 0.1081], ["Ca", 0.6182, 0.5782, 0.1149], ["Ca", 0.9637, 0.2589, 0.9576], ["O", 0.1244, 0.7724, 0.2206], ["Ca", 0.1645, 0.3617, 0.3693], ["Ca", 0.4066, 0.2801, 0.4089], ["O", 0.4835, 0.9444, 0.5944], ["O", 0.2653, 0.688, 0.8726], ["O", 0.1356, 0.1236, 0.667], ["O", 0.9713, 0.8893, 0.7467], ["O", 0.8515, 0.5223, 0.6059], ["O", 0.776, 0.2815, 0.1637], ["Ca", 0.636, 0.2976, 0.0351], ["Al", 0.8899, 0.9721, 0.8395], ["Ca", 0.6602, 0.3332, 0.3144], ["O", 0.671, 0.4606, 0.951], ["O", 0.7664, 0.6845, 0.3573], ["O", 0.8822, 0.81, 0.1695], ["O", 0.9686, 0.0958, 0.8562], ["Ca", 0.2334, 0.8969, 0.3193], ["Ca", 0.4206, 0.7994, 0.7971], ["Ca", 0.0817, 0.7711, 0.866], ["Ca", 0.4785, 0.0737, 0.1712], ["O", 0.5022, 0.2969, 0.5842], ["Ca", 0.9006, 0.5812, 0.4355], ["O", 0.4105, 0.9261, 0.2892], ["Ca", 0.6628, 0.1812, 0.5867], ["O", 0.7275, 0.9934, 0.4797], ["O", 0.1569, 0.272, 0.9784], ["Al", 0.4759, 0.2781, 0.7265], ["Al", 0.2969, 0.9306, 0.9718], ["O", 0.288, 0.6953, 0.3811], ["Al", 0.8174, 0.0933, 0.4155], ["O", 0.7139, 0.7212, 0.0124], ["O", 0.331, 0.4522, 0.456], ["O", 0.3245, 0.4756, 0.0521], ["O", 0.2255, 0.4703, 0.7349], ["O", 0.2236, 0.9138, 0.5171], ["O", 0.7742, 0.649, 0.8011], ["O", 0.5644, 0.5513, 0.4304], ["Ca", 0.4141, 0.5586, 0.3183], ["O", 0.5206, 0.4268, 0.1926], ["Ca", 0.8597, 0.5355, 0.9486], ["Ca", 0.8983, 0.3231, 0.4895], ["Ca", 0.3872, 0.7956, 0.5118], ["Ca", 0.6672, 0.8886, 0.6468], ["O", 0.2518, 0.2128, 0.4695], ["O", 0.7481, 0.2207, 0.4258], ["Al", 0.3977, 0.3678, 0.1284], ["Ca", 0.2038, 0.5668, 0.5276], ["O", 0.0057, 0.2747, 0.2727], ["Al", 0.1536, 0.6731, 0.3254], ["O", 0.0748, 0.4116, 0.5329], ["Al", 0.5098, 0.8206, 0.255], ["O", 0.9512, 0.1189, 0.4727], ["O", 0.3244, 0.0511, 0.0533], ["O", 0.614, 0.9132, 0.1968], ["Al", 0.9884, 0.1258, 0.2543], ["Ca", 0.7743, 0.3574, 0.7774], ["O", 0.9383, 0.4123, 0.843], ["Ca", 0.3671, 0.6617, 0.0269], ["O", 0.412, 0.8419, 0.9916], ["O", 0.8212, 0.2496, 0.6454], ["Ca", 0.7991, 0.0914, 0.0933], ["O", 0.1514, 0.911, 0.9755], ["O", 0.6127, 0.0735, 0.9824], ["Ca", 0.0379, 0.9202, 0.126], ["O", 0.3462, 0.2161, 0.7613], ["Ca", 0.9789, 0.6433, 0.1754], ["Ca", 0.4764, 0.4958, 0.5877], ["Ca", 0.9435, 0.1143, 0.6673], ["O", 0.637, 0.4978, 0.7112], ["Ca", 0.7693, 0.8645, 0.306], ["Ca", 0.2097, 0.2982, 0.6298], ["Al", 0.6884, 0.1177, 0.8573], ["O", 0.5318, 0.6295, 0.8964], ["O", 0.8581, 0.0503, 0.2783], ["O", 0.5295, 0.1688, 0.3207], ["Ca", 0.1467, 0.4265, 0.1131], ["O", 0.3556, 0.6597, 0.6501], ["O", 0.5587, 0.7909, 0.3945], ["O", 0.7715, 0.2195, 0.9222], ["O", 0.1267, 0.5391, 0.2685], ["Ca", 0.5957, 0.8872, 0.0086]]}, "structure_after_r2scan": {"lattice_angstrom": [[11.647, 0.082, 0.047], [0.082, 11.832, -0.015], [0.047, -0.015, 12.103]], "sites_fractional": [["O", 0.4687, 0.6984, 0.183], ["O", 0.958, 0.6889, 0.9949], ["Ca", 0.295, 0.3905, 0.8938], ["Ca", 0.1339, 0.0836, 0.4728], ["Al", 0.2492, 0.613, 0.7453], ["O", 0.2832, 0.3284, 0.2159], ["O", 0.113, 0.0367, 0.2806], ["Al", 0.895, 0.356, 0.2169], ["Ca", 0.4291, 0.1326, 0.9162], ["Al", 0.6648, 0.6616, 0.4328], ["O", 0.315, 0.9798, 0.83], ["Al", 0.848, 0.7848, 0.0303], ["Ca", 0.3258, 0.0367, 0.65], ["O", 0.7623, 0.0266, 0.7739], ["Al", 0.6706, 0.7082, 0.8618], ["O", 0.0663, 0.7074, 0.438], ["Al", 0.5732, 0.4945, 0.8292], ["Ca", 0.0205, 0.4918, 0.7046], ["Ca", 0.0723, 0.8198, 0.5919], ["Ca", 0.1644, 0.1242, 0.8415], ["O", 0.4592, 0.4121, 0.7912], ["O", 0.1166, 0.6682, 0.6921], ["O", 0.687, 0.6955, 0.5762], ["O", 0.8534, 0.4302, 0.3357], ["Ca", 0.5482, 0.0077, 0.4135], ["Ca", 0.1918, 0.1744, 0.1322], ["O", 0.4359, 0.2854, 0.0232], ["O", 0.8458, 0.9186, 0.9686], ["O", 0.5805, 0.1931, 0.7848], ["O", 0.9875, 0.103, 0.1048], ["O", 0.6114, 0.8344, 0.8184], ["Al", 0.7479, 0.589, 0.6604], ["O", 0.938, 0.4503, 0.1106], ["Ca", 0.5565, 0.5823, 0.0662], ["Ca", 0.9606, 0.2551, 0.9659], ["O", 0.1535, 0.766, 0.2102], ["Ca", 0.1592, 0.3647, 0.3657], ["Ca", 0.409, 0.2802, 0.401], ["O", 0.4928, 0.9511, 0.5867], ["O", 0.2624, 0.6731, 0.8744], ["O", 0.1403, 0.134, 0.6583], ["O", 0.9696, 0.8918, 0.744], ["O", 0.8597, 0.5126, 0.6015], ["O", 0.7766, 0.2768, 0.1707], ["Ca", 0.6332, 0.3019, 0.0451], ["Al", 0.8926, 0.9758, 0.8414], ["Ca", 0.6652, 0.35, 0.3189], ["O", 0.6635, 0.4526, 0.9386], ["O", 0.7943, 0.6763, 0.3576], ["O", 0.8791, 0.8108, 0.1681], ["O", 0.9783, 0.0967, 0.8549], ["Ca", 0.2346, 0.8926, 0.3301], ["Ca", 0.4215, 0.7805, 0.8114], ["Ca", 0.0762, 0.7663, 0.863], ["Ca", 0.4741, 0.0612, 0.1717], ["O", 0.489, 0.2844, 0.5867], ["Ca", 0.9339, 0.568, 0.4435], ["O", 0.4146, 0.9235, 0.2999], ["Ca", 0.6599, 0.1729, 0.598], ["O", 0.7334, 0.993, 0.4827], ["O", 0.1563, 0.2841, 0.9834], ["Al", 0.468, 0.2786, 0.7289], ["Al", 0.2963, 0.9348, 0.9693], ["O", 0.2919, 0.6903, 0.3843], ["Al", 0.8159, 0.0996, 0.4188], ["O", 0.7145, 0.7151, 0.0044], ["O", 0.3385, 0.4532, 0.4551], ["O", 0.3228, 0.5004, 0.0634], ["O", 0.2225, 0.4677, 0.7303], ["O", 0.2307, 0.9159, 0.5231], ["O", 0.7836, 0.644, 0.7917], ["O", 0.5862, 0.5353, 0.4252], ["Ca", 0.4279, 0.5614, 0.3189], ["O", 0.5211, 0.4295, 0.1883], ["Ca", 0.8561, 0.5338, 0.953], ["Ca", 0.889, 0.327, 0.5036], ["Ca", 0.3974, 0.7961, 0.5132], ["Ca", 0.6728, 0.8867, 0.6462], ["O", 0.2486, 0.2187, 0.4551], ["O", 0.736, 0.2245, 0.4355], ["Al", 0.3917, 0.3802, 0.1272], ["Ca", 0.2114, 0.5744, 0.5254], ["O", 0.0176, 0.2681, 0.2563], ["Al", 0.155, 0.6737, 0.3219], ["O", 0.0756, 0.4241, 0.5275], ["Al", 0.5131, 0.8167, 0.2561], ["O", 0.9504, 0.1287, 0.4749], ["O", 0.3166, 0.0561, 0.0515], ["O", 0.6162, 0.9095, 0.1946], ["Al", 0.9885, 0.1188, 0.2505], ["Ca", 0.7743, 0.3491, 0.7876], ["O", 0.9393, 0.4087, 0.8485], ["Ca", 0.2908, 0.7044, 0.0638], ["O", 0.411, 0.8409, 0.993], ["O", 0.8198, 0.2446, 0.6528], ["Ca", 0.7935, 0.0837, 0.1006], ["O", 0.1651, 0.8725, 0.9893], ["O", 0.6048, 0.0728, 0.987], ["Ca", 0.0466, 0.9078, 0.1276], ["O", 0.3371, 0.2204, 0.7703], ["Ca", 0.9295, 0.6266, 0.2049], ["Ca", 0.4836, 0.4892, 0.5828], ["Ca", 0.9471, 0.1094, 0.6672], ["O", 0.6452, 0.4881, 0.7012], ["Ca", 0.7728, 0.8625, 0.3107], ["Ca", 0.2213, 0.3058, 0.617], ["Al", 0.6842, 0.1171, 0.865], ["O", 0.5397, 0.6307, 0.8753], ["O", 0.8545, 0.0529, 0.2839], ["O", 0.5262, 0.1656, 0.3081], ["Ca", 0.1379, 0.4384, 0.1146], ["O", 0.3589, 0.6583, 0.6499], ["O", 0.5734, 0.7768, 0.3863], ["O", 0.7698, 0.2142, 0.9328], ["O", 0.104, 0.5415, 0.279], ["Ca", 0.5972, 0.8841, 0.006]]}, "run_times": ["r²SCAN and HSE06 on the channel's crystal in our DFT code (8 atoms): 8 s on 16 vCPUs (Intel Xeon).", "melt and quench of the insulator on the channel with PET-MAD, 10 runs (294 atoms): 1,070 to 1,887 s each on 16 vCPUs (AMD EPYC, Intel Xeon).", "r²SCAN relaxation of the stack in our DFT code, 10 runs (390 atoms): 226 to 689 s each on 16 vCPUs (AMD EPYC, Intel Xeon).", "melt, quench and vibrations of the glass with PET-MAD, on its energy's gradient, 6 runs (116 atoms): 3,372 to 3,442 s each on 4 vCPUs (Intel Xeon).", "r²SCAN relaxation of the glass in our DFT code, 6 runs (116 atoms): 75 to 754 s each on 16 vCPUs (AMD EPYC, Intel Xeon).", "levels of the glass in our DFT code, once with HSE06 and twice with dielectric-dependent PBE0, 6 runs (116 atoms): 292 to 798 s each on 16 vCPUs (AMD EPYC, Intel Xeon)."]}